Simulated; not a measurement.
{"formula": "CdGaON", "space_group": "Pca2_1", "property": "effective masses", "method": {"name": "r²SCAN without spin–orbit coupling or phonons, as the bare bands' conductivity masses, averaged over each edge's carriers at 300 K", "program": "The DFT code and BoltzTraP2 26.3.1"}, "notes": ["A carrier's mass is the harmonic mean over directions.", "The distance to the next band is the least at one k-point, among the states within 0.1 eV of the edge.", "The remaining notes are on the crystal's structure and ground state.", "The gap of an oxide of Zn, Cd, In or tetravalent Sn in r²SCAN is often half the real one."], "caution": "Some of these results are doubtful; see the notes after them.", "values": {"electron_mass_mₑ": 0.16, "electron_masses_by_direction_mₑ": {"along a": 0.14, "along c": 0.16, "along b": 0.17}, "electron_density_of_states_mass_mₑ": 0.15, "effective_density_of_conduction_states_at_300_K_per_cm3": 1.5e+18, "conduction_bottom_at": "Γ", "distance_to_the_next_conduction_band_eV": 3.66, "hole_mass_mₑ": 1.5, "hole_masses_by_direction_mₑ": {"along c": 1.1, "along a": 1.2, "along b": 3.8}, "hole_density_of_states_mass_mₑ": 2.4, "effective_density_of_valence_states_at_300_K_per_cm3": 9.2e+19, "valence_top_at": "Γ", "distance_to_the_next_valence_band_eV": 0.0}, "structure": {"cell": {"a": 5.803, "b": 6.92, "c": 5.347}, "sites": [["Cd", "4a", 0.0711, 0.1448, 0], ["Ga", "4a", 0.0909, 0.6051, 0.0097], ["O", "4a", 0.0479, 0.1516, 0.4268], ["N", "4a", 0.1042, 0.5937, 0.3694]], "relaxed_in": "r²SCAN", "starting_structure": "a calculated one from the Open Quantum Materials Database"}, "ground_state": {"method": "r²SCAN", "program": "dft", "energy_above_hull_meV_per_atom": 51, "magnetic_order": "none"}, "notes_on_the_results": {"notes": ["The gap of these bands, 0.87 eV, is well under HSE06's with spin–orbit coupling, 1.64, so a light band's mass is probably too light."], "on_the_method": {"known_error": "These bands' gap is far from HSE06's, which our tests don't cover, and a light band's mass can then be off by a factor of two or more."}}, "run_times": {"this_property": ["r²SCAN single point with band energies, 6 runs (16 atoms, 120 k-points): from 12 s (bands at 54 k-points) to 29 s (bands at 320 k-points) on 16 vCPUs (AMD EPYC), summing to 2.0 min.", "r²SCAN single point with band energies (16 atoms, 120 k-points, bands at 1 k-point): 23 s on 4 vCPUs (AMD EPYC).", "BoltzTraP2, band interpolation and Boltzmann transport (16 atoms, 4 bands, 559 irreducible k-points): 13 s on 4 vCPUs (Intel Xeon).", "Together these used 35 vCPU-minutes."]}}